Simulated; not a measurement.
{"formula": "YRh", "space_group": "Pm-3m", "property": "relaxed structure and ground state", "method": {"name": "PBE0", "program": "dft", "in_general": "The crystal is relaxed with density functional theory in a plane-wave PAW code, using PBE0, a hybrid functional with a quarter of exact exchange, with spin. DFT starts from a learned potential's guess (PET-MAD or PET-OMat) where that lies near the starting structure, and from the starting structure too where the guess goes far. A few collinear magnetic orders are tried wherever a moment survives, and the relaxation keeps the starting symmetry unless such an order lowers it. All this is at 0 K, for perfectly ordered crystals, without zero-point energy, spin–orbit coupling, a Hubbard U or long-range dispersion forces. Here r²SCAN relaxes each crystal first and searches its magnetic orders. PBE0 then relaxes it again on a coarser k-mesh, and its energy is corrected to the usual mesh by the change that r²SCAN shows between the two. In HSE06, where we tested it, that leaves an error of about 2 meV per atom in an insulator, and up to 20 in a metal. Where both functionals give a crystal no moments and a gap of over 0.15 eV, and r²SCAN shows that the coarser mesh displaces its structure, that is corrected in the same way."}, "notes": ["PBE0 began from r²SCAN's result, and ran on a coarser k-mesh. Its energy is corrected to the usual mesh by the change that r²SCAN shows between the two, which in a metal leaves it uncertain by 5 to 20 meV per atom."], "values": {"volume_Å3_per_atom": 19.83, "density_g_per_cm3": 8.03, "formation_energy_eV_per_atom": -1.042, "band_gap_eV": 0.0, "magnetic_order": "none"}, "structure": {"cell": {"a": 3.41}, "sites": [["Y", "1a", 0, 0, 0], ["Rh", "1b", 0.5, 0.5, 0.5]], "relaxed_in": "PBE0", "starting_structure": "a measured one from the Crystallography Open Database", "before_relaxation": {"space_group": "Pm-3m", "cell": {"a": 3.407}, "sites": [["Y", "1a", 0, 0, 0], ["Rh", "1b", 0.5, 0.5, 0.5]]}}, "measured": ["Measured at an unlisted temperature: a = 3.407 Å (Dwight et al., Acta Crystallographica 18, 835, 1965; COD 2310893). The relaxed volume is 0.3% larger."], "notes_on_the_results": {"notes": ["Relaxed YRh: space group Pm-3m, 2 atoms in the primitive cell, 19.83 Å³ per atom, 8.03 g/cm³", "Neighbours: Y has 8 Rh at 2.95 Å and 6 Y at 3.41 Å. Rh has 8 Y at 2.95 Å and 6 Rh at 3.41 Å.", "Formation energy: −1.042 eV per atom, from hcp Y (space group P6_3/mmc, ferromagnetic in the lowest state that our search found in PBE0, unlike the real metal) and fcc Rh (space group Fm-3m).", "Magnetism: no moments. No lower state with moments came from a search in r²SCAN, or from a start with high spins in PBE0.", "r²SCAN had relaxed the crystal to 19.93 Å³ per atom.", "Band gap (PBE0): none, so it is a metal."]}, "run_times": {"this_calculation": ["r²SCAN single point, 6 runs (2 atoms): from 3 s (1,024 k-points) to 6 s (1,372 k-points, light settings) on 4 vCPUs, summing to 27 s.", "r²SCAN relaxation, 3 runs (2 atoms, 4 steps): from 7 s to 12 s (both of those: 2,916 k-points, spin-polarised) on 4 vCPUs, summing to 27 s.", "PBE0 single point, 3 runs (2 atoms, 1,024 k-points): from 49 s to 71 s (both of those: spin-polarised) on 16 vCPUs, summing to 3.0 min.", "PBE0 relaxation (2 atoms, 1,024 k-points, 4 steps): 55 s on 16 vCPUs (AMD EPYC).", "Together these used 67 vCPU-minutes."]}}